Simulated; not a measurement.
{"series": "The ions of ZrMe₄₋ₙFₙ, in the gas", "what_changes": "the number of Me ligands that F replaces, n", "about": "These values are gathered from the members' own records, and the series may have further members that aren't given here. A pair of members is compared in the methods that have both. The methods disagree on it if two put it in opposite orders, each by more than any stated margin, and it's otherwise too close to tell if one is within that margin. Signs are counted likewise. A percentage is null where the mean size is within the margin. Agreement between methods doesn't show that they're right.", "quantities": [{"quantity": "the vertical ionisation energy, in eV", "methods_and_checks": ["Single points in PySCF, in a triple-zeta basis with diffuse functions (quadruple zeta for CCSD(T)), on ωB97X-D3(BJ) structures, with a shared spin–orbit shift and, unless the value is vertical, zero-point energy. A member may never have been made. The check that follows covers only the members that are marked as within it. On 24 measured vertical ionisation energies of transition metals' compounds (d⁰ and d¹⁰ halides and oxides, metallocenes and two carbonyls), ωB97M-V is off by a mean of 0.22 eV (2.3%), which passes the limit of 5% that was set beforehand, as do its trends."], "members": [{"member": "ZrMe4", "ωB97M-V": 9.46, "PBE0-D3(BJ)": 9.07, "r²SCAN-D4": 8.83, "B2GP-PLYP-D3(BJ)": 9.28, "CCSD(T)": 9.47}, {"member": "ZrMeF3", "ωB97M-V": 10.75, "PBE0-D3(BJ)": 10.64, "r²SCAN-D4": 10.45, "B2GP-PLYP-D3(BJ)": 10.66, "CCSD(T)": 10.74}, {"member": "ZrF4", "note": "It's within the check.", "ωB97M-V": 15.06, "PBE0-D3(BJ)": 14.48, "r²SCAN-D4": 13.85, "B2GP-PLYP-D3(BJ)": 15.05, "CCSD(T)": 15.37}], "agreement": {"margin": 0.05, "all methods": {"on_each_member's_sign": {"agree": 3, "disagree": 0}, "on_each_pair's_order": {"agree": 3, "disagree": 0}}, "PBE0-D3(BJ) against ωB97M-V": {"on_each_member's_sign": {"agree": 3, "disagree": 0}, "on_each_pair's_order": {"agree": 3, "disagree": 0}, "mean_difference": -0.36, "mean_absolute_difference_as_percent_of_the_mean_size": 3.1, "mean_absolute_difference_in_changes_between_members_as_percent_of_their_mean_size": 8.4}, "r²SCAN-D4 against ωB97M-V": {"on_each_member's_sign": {"agree": 3, "disagree": 0}, "on_each_pair's_order": {"agree": 3, "disagree": 0}, "mean_difference": -0.713, "mean_absolute_difference_as_percent_of_the_mean_size": 6.1, "mean_absolute_difference_in_changes_between_members_as_percent_of_their_mean_size": 16.3}, "B2GP-PLYP-D3(BJ) against ωB97M-V": {"on_each_member's_sign": {"agree": 3, "disagree": 0}, "on_each_pair's_order": {"agree": 3, "disagree": 0}, "mean_difference": -0.0933, "mean_absolute_difference_as_percent_of_the_mean_size": 0.8, "mean_absolute_difference_in_changes_between_members_as_percent_of_their_mean_size": 3.0}, "CCSD(T) against ωB97M-V": {"on_each_member's_sign": {"agree": 3, "disagree": 0}, "on_each_pair's_order": {"agree": 3, "disagree": 0}, "mean_difference": 0.103, "mean_absolute_difference_as_percent_of_the_mean_size": 0.9, "mean_absolute_difference_in_changes_between_members_as_percent_of_their_mean_size": 5.7}}}, {"quantity": "the adiabatic ionisation energy, in eV", "methods_and_checks": ["Single points in PySCF, in a triple-zeta basis with diffuse functions (quadruple zeta for CCSD(T)), on ωB97X-D3(BJ) structures, with a shared spin–orbit shift and, unless the value is vertical, zero-point energy. A member may never have been made. Each ion has the lowest form that any start reached. Other isomers weren't searched for, and may lie lower. The check that follows covers only the members that are marked as within it. On 23 measured adiabatic ionisation energies of transition metals' compounds (small oxides, carbonyls, Cp compounds and three monofluorides), ωB97M-V is off by a mean of 0.22 eV (2.9%), which passes the limit of 5% that was set beforehand, as do its trends."], "members": [{"member": "ZrMe4", "ωB97M-V": 8.62, "PBE0-D3(BJ)": 8.46, "r²SCAN-D4": 8.34, "B2GP-PLYP-D3(BJ)": 8.53, "CCSD(T)": 8.63}, {"member": "ZrMeF3", "ωB97M-V": 9.76, "PBE0-D3(BJ)": 9.67, "r²SCAN-D4": 9.53, "B2GP-PLYP-D3(BJ)": 9.7, "CCSD(T)": 9.77}, {"member": "ZrF4", "ωB97M-V": 13.81, "PBE0-D3(BJ)": 13.65, "r²SCAN-D4": 13.46, "B2GP-PLYP-D3(BJ)": 14.03, "CCSD(T)": 14.13}], "agreement": {"margin": 0.05, "all methods": {"on_each_member's_sign": {"agree": 3, "disagree": 0}, "on_each_pair's_order": {"agree": 3, "disagree": 0}}, "PBE0-D3(BJ) against ωB97M-V": {"on_each_member's_sign": {"agree": 3, "disagree": 0}, "on_each_pair's_order": {"agree": 3, "disagree": 0}, "mean_difference": -0.137, "mean_absolute_difference_as_percent_of_the_mean_size": 1.3, "mean_absolute_difference_in_changes_between_members_as_percent_of_their_mean_size": 1.3}, "r²SCAN-D4 against ωB97M-V": {"on_each_member's_sign": {"agree": 3, "disagree": 0}, "on_each_pair's_order": {"agree": 3, "disagree": 0}, "mean_difference": -0.287, "mean_absolute_difference_as_percent_of_the_mean_size": 2.7, "mean_absolute_difference_in_changes_between_members_as_percent_of_their_mean_size": 2.3}, "B2GP-PLYP-D3(BJ) against ωB97M-V": {"on_each_member's_sign": {"agree": 3, "disagree": 0}, "on_each_pair's_order": {"agree": 3, "disagree": 0}, "mean_difference": 0.0233, "mean_absolute_difference_as_percent_of_the_mean_size": 1.1, "mean_absolute_difference_in_changes_between_members_as_percent_of_their_mean_size": 6.0}, "CCSD(T) against ωB97M-V": {"on_each_member's_sign": {"agree": 3, "disagree": 0}, "on_each_pair's_order": {"agree": 3, "disagree": 0}, "mean_difference": 0.113, "mean_absolute_difference_as_percent_of_the_mean_size": 1.1, "mean_absolute_difference_in_changes_between_members_as_percent_of_their_mean_size": 6.0}}}, {"quantity": "the adiabatic electron affinity, in eV", "methods_and_checks": ["Single points in PySCF, in a triple-zeta basis with diffuse functions (quadruple zeta for CCSD(T)), on ωB97X-D3(BJ) structures, with a shared spin–orbit shift and, unless the value is vertical, zero-point energy. A member may never have been made. Each ion has the lowest form that any start reached. Other isomers weren't searched for, and may lie lower. The check that follows covers only the members that are marked as within it. On 36 measured adiabatic electron affinities of transition metals' compounds (mostly oxides and carbonyls, with only two halides), ωB97M-V is off by a mean of 0.20 eV (9.8%), which passes the limit of 12% that was set beforehand, as do its trends."], "members": [{"member": "ZrMe4", "ωB97M-V": 0.06, "PBE0-D3(BJ)": 0.01, "r²SCAN-D4": 0.03, "B2GP-PLYP-D3(BJ)": 0.0, "CCSD(T)": 0.11}, {"member": "ZrMeF3", "ωB97M-V": 0.34, "PBE0-D3(BJ)": 0.34, "r²SCAN-D4": 0.37, "B2GP-PLYP-D3(BJ)": 0.33, "CCSD(T)": 0.35}, {"member": "ZrF4", "ωB97M-V": 0.55, "PBE0-D3(BJ)": 0.55, "r²SCAN-D4": 0.57, "B2GP-PLYP-D3(BJ)": 0.55, "CCSD(T)": 0.55}], "agreement": {"margin": 0.05, "all methods": {"on_each_member's_sign": {"agree": 2, "disagree": 0, "too_close_to_tell": 1}, "on_each_pair's_order": {"agree": 3, "disagree": 0}}, "PBE0-D3(BJ) against ωB97M-V": {"on_each_member's_sign": {"agree": 2, "disagree": 0, "too_close_to_tell": 1}, "on_each_pair's_order": {"agree": 3, "disagree": 0}, "mean_difference": -0.0167, "mean_absolute_difference_as_percent_of_the_mean_size": 5.3, "mean_absolute_difference_in_changes_between_members_as_percent_of_their_mean_size": 10.2}, "r²SCAN-D4 against ωB97M-V": {"on_each_member's_sign": {"agree": 2, "disagree": 0, "too_close_to_tell": 1}, "on_each_pair's_order": {"agree": 3, "disagree": 0}, "mean_difference": 0.00667, "mean_absolute_difference_as_percent_of_the_mean_size": 8.4, "mean_absolute_difference_in_changes_between_members_as_percent_of_their_mean_size": 12.2}, "B2GP-PLYP-D3(BJ) against ωB97M-V": {"on_each_member's_sign": {"agree": 2, "disagree": 0, "too_close_to_tell": 1}, "on_each_pair's_order": {"agree": 3, "disagree": 0}, "mean_difference": -0.0233, "mean_absolute_difference_as_percent_of_the_mean_size": 7.4, "mean_absolute_difference_in_changes_between_members_as_percent_of_their_mean_size": 12.2}, "CCSD(T) against ωB97M-V": {"on_each_member's_sign": {"agree": 3, "disagree": 0}, "on_each_pair's_order": {"agree": 3, "disagree": 0}, "mean_difference": 0.02, "mean_absolute_difference_as_percent_of_the_mean_size": 6.3, "mean_absolute_difference_in_changes_between_members_as_percent_of_their_mean_size": 10.2}}}, {"quantity": "the peak of the total cross section for ionisation by electrons, in Å²", "methods_and_checks": ["The binary-encounter-Bethe (BEB) model, on PySCF's Hartree–Fock orbitals with its threshold moved to DFT's ionisation energy, or on G₀W₀'s levels from ωB97X-D3(BJ). Both have core potentials beyond Ne. On 1 measured peak cross section of a transition metal's compound, BEB on Hartree–Fock's levels is off by 0.30 Å² (2.0%), but that is too few to judge."], "members": [{"member": "ZrMe4", "BEB on Hartree–Fock's levels": 17.7, "BEB on G₀W₀'s levels": 19.2}, {"member": "ZrMeF3", "BEB on Hartree–Fock's levels": 8.96, "BEB on G₀W₀'s levels": 10.5}, {"member": "ZrF4", "BEB on Hartree–Fock's levels": 7.57, "BEB on G₀W₀'s levels": 8.35}], "agreement": {"BEB on G₀W₀'s levels against BEB on Hartree–Fock's levels": {"on_each_member's_sign": {"agree": 3, "disagree": 0}, "on_each_pair's_order": {"agree": 3, "disagree": 0}, "mean_difference": 1.27, "mean_absolute_difference_as_percent_of_the_mean_size": 11.2, "mean_absolute_difference_in_changes_between_members_as_percent_of_their_mean_size": 7.5}}}, {"quantity": "the mean static electronic polarisability, in Å³", "methods_and_checks": ["ωB97M-V without its VV10 term, in PySCF, with all electrons in x2c-TZVPPall and diffuse functions. The polarisability is the electronic part alone, from the dipole in small static fields. The check that follows covers only the members that are marked as within it. On 16 measured polarisabilities (of hydrides, halides, three metallocenes and OsO4), ωB97M-V is off by a mean of 0.31 Å³ (3.6%), which passes the limit of 6% that was set beforehand, as do its trends."], "members": [{"member": "ZrMe4", "ωB97M-V": 15.1}, {"member": "ZrMeF3", "ωB97M-V": 7.61}, {"member": "ZrF4", "ωB97M-V": 5.2}]}]}